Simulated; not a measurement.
{"formula": "AgAlO2", "space_group": "R3m", "property": "spin–orbit splittings at the band edges", "method": {"name": "r²SCAN with spin–orbit coupling", "program": "dft", "known_error": "In our tests on 11 semiconductors with no atom heavier than tellurium, r²SCAN's split-off energies were typically 5% under the measured ones (in Carrier and Wei, arXiv:cond-mat/0403409), while its gaps are usually too narrow, and its spin splittings have had only one test against measurement (Sakano et al., arXiv:1205.3005)."}, "notes": ["The bands, and so the gap, were made self-consistent with spin–orbit coupling, with no atom moved.", "Coordinates of k are in the reciprocal axes of the conventional cell.", "The remaining notes are on the crystal's structure and ground state.", "r²SCAN puts Cu's and Ag's filled d levels too high, so such a compound's gap is typically 0.8 to 1.5 eV too narrow, and can close."], "structure": {"cell": {"a": 2.858, "c": 18.174}, "sites": [["Ag", "3a", 0, 0, 0], ["Al", "3a", 0, 0, 0.1627], ["O", "3a", 0, 0, 0.4405], ["O", "3a", 0, 0, 0.8809]], "relaxed_in": "r²SCAN", "starting_structure": "a calculated one from the Alexandria database"}, "values": {"r²SCAN_gap_without_the_coupling_eV": 1.57, "r²SCAN_gap_with_the_coupling_eV": 1.55, "valence_top_at": "near k = (0.46, 0.08, 0.5)", "conduction_bottom_at": "Γ", "valence_spin_splitting_meV": 38, "valence_spin_splitting_coefficient_α_eV_Å": 0.22, "conduction_spin_splitting_meV": 0, "conduction_spin_splitting_coefficient_α_eV_Å": "under 0.05"}, "measured": ["Measured on AgAlO2 (Pna21): band gap 2.95 eV (powder).", "Measured on AgAlO2 (orthorhombic β, Pna21): band gap 2.95 eV."], "ground_state": {"method": "r²SCAN", "program": "dft", "energy_above_hull_meV_per_atom": 80, "magnetic_order": "none"}, "notes_on_the_results": {"notes": ["Without the coupling, neither edge is a threefold level that lies clear of the other bands, so no split-off energy is given.", "Spins at the valence edge: the band's two branches lie 38 meV apart. The edge lies 0.183 Å⁻¹ from the zone-boundary point k = (0.5, 0, 0.5), where time reversal makes them meet, and 7.6 meV higher than the band there. Near that point they part by 2αk, with a linear coefficient α of 0.22 eV Å roughly along [2 1 0], 0.11 along [0 1 0], and next to nothing at right angles to both. The edge's offset is partly in a direction with less splitting, and parts the levels only as 0.093 Å⁻¹ would at the largest α. The spins circle round the point at right angles to k, in Rashba's pattern. Their component along any one axis makes up at most 80% of their squared length, with each direction of k weighted by its splitting squared. The points that are equivalent to it, or nearly, have other axes, and over them all the share is 49%. Rashba's pattern makes up 88% of the spins' squared length, with the same weights.", "Spins at the conduction edge: the band's two branches lie within 1 meV of each other. Near Γ they have no splitting that is linear in k, or one with a coefficient under 0.05 eV Å. The fit gives about 0.019, which is too small to be resolved here.", "The remaining notes are on the crystal's structure and ground state.", "The crystal lies 80 meV per atom above another structure of this formula, a measured one (COD 1509232) in space group P6_3/mmc."]}, "run_times": {"this_property": ["r²SCAN+SOC single point with band energies (4 atoms, 256 k-points, with a search for the band edges over many further k-points): 12 s on 4 vCPUs (AMD EPYC)."]}}